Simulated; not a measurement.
{"formula": "LaMg4Ga2", "space_group": "P4_2/mnm", "property": "Bader charges", "method": {"name": "r²SCAN, with Bader's analysis of the density", "program": "our DFT code", "known_error": "In our tests on over 100 crystals, our DFT code's and VASP's mean charges of an element differed by 0.01 e in the median, and by about 0.3 e at most, in perchlorates, where our DFT code's match a calculation with all the electrons."}, "notes": ["A Bader charge is not an oxidation state: in a salt it's usually smaller, and in an alloy it also counts how the atoms share the space.", "Our own script averages the atoms' charges, and gives any maximum of the density on a bond between two like atoms of a non-metal or metalloid to those atoms.", "Electrons between the atoms, as in an electride, count as an atom's unless the density has a maximum there."], "caution": "The crystal's structure or ground state is in some doubt; see the notes after the results.", "structure": {"cell": {"a": 8.482, "c": 4.433}, "sites": [["La", "2a", 0, 0, 0], ["Mg", "8i", 0.1646, 0.5919, 0], ["Ga", "4f", 0.2916, 0.2916, 0]], "relaxed_in": "r²SCAN", "starting_structure": "a calculated one from the Alexandria database"}, "values": {"mean_charges_e": {"La": 1.37, "Mg": 1.18, "Ga": -3.05}, "mean_basin_volumes_Å3": {"La": 26.1, "Mg": 10.4, "Ga": 45.8}}, "ground_state": {"method": "r²SCAN", "program": "our DFT code", "energy_above_hull_meV_per_atom": 37, "magnetic_order": "none"}, "notes_on_the_results": {"notes": ["The remaining notes are on the crystal's structure and ground state.", "Another structure of this formula, one from Alexandria in space group Cmmm, lies 31 meV per atom below the crystal."]}, "run_times": {"this_property": ["Our DFT code, r²SCAN single point with Bader charges (14 atoms, 300 k-points): 32 s on 4 vCPUs (AMD EPYC)."]}}